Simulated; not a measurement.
{"formula": "CuNi6S8", "space_group": "R-3", "property": "magnetic ordering temperature, exchange couplings and magnons", "method": {"name": "r²SCAN linear response, with a classical Monte Carlo", "program": "The DFT code and UppASD 6.0.2"}, "notes": ["The spins are turned slightly, with all the electrons free to relax, and the energy is mapped on E = −Σ J e·e over pairs of unit vectors, so a positive J favours parallel spins.", "The Curie–Weiss temperature is much rougher than an ordering temperature, and can have the wrong sign where couplings compete.", "A coupling's neighbours are the number of such pairs that an atom of its first site has, on average.", "The remaining notes are on the crystal's structure and ground state.", "Without a U, r²SCAN can turn an insulating sulfide or selenide with moments into a metal, as r²SCAN did GaV₄S₈ in our tests, though most such metals had no gap in HSE06 either."], "caution": "Some of these results are doubtful; see the notes after them.", "values": {"curie_temperature_K": 79, "mean_field_temperature_K": 96, "curie_weiss_temperature_K": 96, "model_keeps_the_order": true, "magnon_bandwidth_meV": 192, "mean_spins_with_what_they_induce_μB": {"Ni": 0.41}, "chief_couplings": [{"pair": "Ni–Ni", "distance_Å": 2.79, "neighbours": 1, "J_meV": 4.28}, {"pair": "Ni–Ni", "distance_Å": 2.84, "neighbours": 2, "J_meV": 3.14}, {"pair": "Ni–Ni", "distance_Å": 2.92, "neighbours": 2, "J_meV": 2.23}, {"pair": "Ni–Ni", "distance_Å": 4.07, "neighbours": 1, "J_meV": -0.5}, {"pair": "Ni–Ni", "distance_Å": 4.1, "neighbours": 2, "J_meV": -0.23}, {"pair": "Ni–Ni", "distance_Å": 4.16, "neighbours": 2, "J_meV": -0.11}, {"pair": "Ni–Ni", "distance_Å": 5.63, "neighbours": 2, "J_meV": 0.67}, {"pair": "Ni–Ni", "distance_Å": 6.55, "neighbours": 2, "J_meV": 0.61}, {"pair": "Ni–Ni", "distance_Å": 6.67, "neighbours": 2, "J_meV": 1.94}, {"pair": "Ni–Ni", "distance_Å": 6.86, "neighbours": 2, "J_meV": 0.6}, {"pair": "Ni–Ni", "distance_Å": 6.86, "neighbours": 2, "J_meV": 0.19}]}, "structure": {"cell": {"a": 9.161, "c": 9.783}, "sites": [["Cu", "3a", 0, 0, 0], ["Ni", "18f", 0.0209, 0.1886, 0.3767], ["S", "6c", 0, 0, 0.2217], ["S", "18f", 0.0404, 0.4104, 0.2526]], "relaxed_in": "r²SCAN", "starting_structure": "a calculated one from the Alexandria database"}, "ground_state": {"method": "r²SCAN", "program": "dft", "energy_above_hull_meV_per_atom": 108, "magnetic_order": "ferromagnetic"}, "notes_on_the_results": {"notes": ["In this calculation it is a metal.", "All of one atom's couplings add up to: Ni +24.9 meV. The model fades them out between 12 and 24 Å, and each sum is of the faded ones, though the chief couplings are given whole.", "In the model this order is stable against every small turn, so no spiral, canting or other order lies lower.", "Moments this small change their size as they turn, which the model leaves out, so the temperatures may be wrong by a factor of two or more.", "The magnons are from linear spin-wave theory without anisotropy, and the stiffness D of ħω = Dq² is 391 meV Å², the geometric mean of three principal values that run from 290 to 450. That is an exchange stiffness A of 1.6 pJ/m. But the long waves depend too much on distant couplings for that to be given as a value. The higher magnons would be broadened by the electrons' spin flips. The model holds these small moments at a fixed size, so its magnons may be far off.", "The response is on a k-mesh of 432 points, with a smearing of 0.1 eV.", "A metal's distant couplings converge slowly. In our test on 142 metals of up to 16 atoms, by the force theorem, a k-mesh 1.5 times as fine, with the couplings faded out by 36 Å, changed the mean-field temperature by a median 1%. It changed those stiffnesses and magnon speeds that we would give as values by a median 3%, and one in ten by over 14%, and it reversed the order's stability against small turns in 9 of the metals.", "The remaining notes are on the crystal's structure and ground state.", "DFT often gives a metal weak moments that the real one lacks, so this one's may not be real."]}, "run_times": {"this_property": ["r²SCAN single point (15 atoms, 81 k-points, spin-polarised, light settings): 23 s on 4 vCPUs (Intel Xeon).", "r²SCAN single point with exchange couplings (15 atoms, 432 k-points, spin-polarised): 9.9 min on 16 vCPUs (Intel Xeon).", "UppASD, classical Heisenberg Monte Carlo temperature scan with the model's ground state and spin waves (6 spins and 4,383 couplings per cell, supercells of some thousands of spins): 3.9 min on 4 vCPUs (AMD EPYC).", "Together these used 2.9 vCPU-hours."]}}